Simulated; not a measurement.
{"material": "amorphous La₂Sr₂O₅ on monolayer MoS₂", "family": "amorphous insulators on monolayer channels", "design": {"channel": "MoS2", "host": "La", "guest": "Sr", "share": 0.5, "nitrogen": 0}, "what": "one periodic stack of amorphous La₂Sr₂O₅ and monolayer MoS₂, with two interfaces", "formula": "La24Mo12Sr24H8O64S24", "method": "A stack is periodic, with one perfect trigonal prismatic sheet of 12 formula units between the two faces of a film of the insulator. The film was melted and quenched alone by the learned potential PET-MAD, with every mass set to 25 u, and four hydrogens on each face, which extra anions balance (two H₂O in an oxide). Restraints kept it within 21 Å, the anions apart, and each hydrogen on an anion near its face. That potential, with D3's dispersion, laid the sheet on the film and set the stack's height. Then r²SCAN+rVV10 relaxed its atoms for up to about eight steps at Γ, and r²SCAN at one other k-point lined up the sheet and the film's middle by the potentials at their atoms. The insulator's edges are medians over 6 cells of the glass alone, which PET-MAD quenched and r²SCAN relaxed. They are from PBE0 with 1/ε∞ of exact exchange, in one snapshot of PET-MAD's zero-point and 300 K vibrations. The sheet is cut from the 2H crystal, as r²SCAN+rVV10 relaxes that. Its edges are the free sheet's in HSE06, each moved as spin–orbit coupling moves r²SCAN's. The code is our DFT code, but for the crystal, the spin–orbit shifts and the glass's ε∞, which are VASP's.", "check_against_measurements": {"summary": "This method failed its check, against 20 barriers for holes by photoemission on MoS₂ and WS₂ of one or more layers. A change of insulator was 1.31 eV off (root mean square), where 0.5 was allowed and predicting no change gives 1.28. The values were 1.0 eV off, and the worst, one each of TiO₂ and ZnO, 2.5 eV. Three changes of channel on silica were 0.95 eV off, against 0.57. Six conduction edges by internal photoemission were from 0.4 eV too low to 1.4 eV too high. These figures are from before hydrogen was tethered to the anions in the melt. The channel's gap, which the barrier for electrons subtracts, is unchecked, as are the density, the permittivity and the bonds.", "properties": {}}, "caveats": ["The barriers rest on the dipoles of the film's faces, which the potential and the assumed amount of hydrogen set, and the standard errors leave that out. The potential feels no long-range field, and nothing keeps a film unpolarised. So a stack's barriers are for the film's middle, between faces whose own can differ by 2 eV. An insulator that is grown on a sheet may meet it quite differently, and its screening of the sheet's gap isn't included.", "A stack has a gap if r²SCAN gives it over 0.3 eV at its one k-point. The others are averaged in, and the mean is unsound if they are the majority.", "By our own rule, a cell is partly crystallised if its cations' strongest Bragg peak is over half a perfect crystal's. Glassy ones have 0.15 to 0.4 of it, and some lie between.", "The hybrid's gaps of these glasses can miss those of real films by about 2 eV either way. Silica's is 9.9 eV against a measured 8.9 (Afanas'ev and Stesmans, 2000).", "The quick quench leaves defects in some films, such as molecules of water, or silicon with under four anions."], "this_stack": {"electron_barrier_ev": 3.152, "hole_barrier_ev": -0.698, "r2scan_gap_at_one_k_point_ev": 0.302}, "mean_of_all_stacks": {"electron_barrier_ev": null, "hole_barrier_ev": null, "percent_with_a_gap": 12.5}, "partly_crystallised": false, "strongest_bragg_peak_of_the_cations": 0.428, "closest_pair_across_without_hydrogen": {"atoms": "S–O", "angstrom": 2.62}, "hydrogens_on_no_anion": 0, "oxygens_with_two_or_more_hydrogens": 0, "quench_ps": 15.3, "structure_from_learned_potential": {"lattice_angstrom": [[11.0, 0.0, 0.0], [-5.5, 9.526, 0.0], [0.0, 0.0, 26.813]], "sites_fractional": [["Mo", 0.1531, 0.6524, 0.0541], ["S", 0.8227, 0.3209, 0.9983], ["S", 0.8198, 0.3199, 0.1123], ["Mo", 0.3193, 0.9831, 0.0526], ["S", 0.986, 0.6512, 0.9959], ["S", 0.9865, 0.6528, 0.1123], ["Mo", 0.1516, 0.1508, 0.0528], ["S", 0.8198, 0.8208, 0.9965], ["S", 0.8195, 0.8173, 0.1122], ["Mo", 0.3195, 0.4874, 0.0522], ["S", 0.9844, 0.1521, 0.9961], ["S", 0.9885, 0.1531, 0.1128], ["Mo", 0.4847, 0.8171, 0.0546], ["S", 0.1515, 0.4855, 0.9955], ["S", 0.1561, 0.4871, 0.112], ["Mo", 0.4876, 0.3202, 0.0511], ["S", 0.1525, 0.984, 0.9952], ["S", 0.153, 0.9833, 0.1099], ["Mo", 0.6533, 0.6519, 0.0536], ["S", 0.3187, 0.3188, 0.9936], ["S", 0.3201, 0.3207, 0.1079], ["Mo", 0.8203, 0.9859, 0.0552], ["S", 0.488, 0.6542, 0.9953], ["S", 0.4855, 0.6495, 0.1114], ["Mo", 0.6524, 0.1512, 0.0542], ["S", 0.3206, 0.817, 0.9956], ["S", 0.3193, 0.8198, 0.1122], ["Mo", 0.8207, 0.4881, 0.0544], ["S", 0.4872, 0.1506, 0.9946], ["S", 0.4834, 0.1538, 0.1092], ["Mo", 0.9859, 0.8171, 0.0535], ["S", 0.6567, 0.4884, 0.9947], ["S", 0.6511, 0.4845, 0.1109], ["Mo", 0.989, 0.3198, 0.0549], ["S", 0.6523, 0.9835, 0.9972], ["S", 0.6515, 0.9846, 0.1129], ["O", 0.8151, 0.2926, 0.7167], ["Sr", 0.2579, 0.8585, 0.7173], ["La", 0.0344, 0.7148, 0.3541], ["La", 0.8157, 0.9671, 0.5863], ["Sr", 0.9021, 0.1271, 0.7084], ["Sr", 0.6743, 0.2966, 0.419], ["O", 0.4423, 0.8749, 0.2682], ["O", 0.8887, 0.282, 0.4421], ["O", 0.0109, 0.7404, 0.4437], ["La", 0.8918, 0.9658, 0.342], ["O", 0.2864, 0.4426, 0.239], ["O", 0.7327, 0.4816, 0.4781], ["O", 0.0147, 0.0111, 0.8827], ["La", 0.8642, 0.3839, 0.6371], ["Sr", 0.6977, 0.021, 0.4703], ["O", 0.0835, 0.4502, 0.8563], ["O", 0.5214, 0.1144, 0.4757], ["O", 0.9322, 0.5496, 0.5571], ["O", 0.8175, 0.4539, 0.3497], ["Sr", 0.2893, 0.9586, 0.2424], ["Sr", 0.9985, 0.8488, 0.8161], ["O", 0.7957, 0.1391, 0.6275], ["La", 0.3295, 0.5868, 0.4161], ["O", 0.5046, 0.5033, 0.4114], ["O", 0.2722, 0.8835, 0.3744], ["O", 0.7966, 0.6942, 0.7591], ["O", 0.5306, 0.1603, 0.3488], ["Sr", 0.4649, 0.7039, 0.53], ["O", 0.6709, 0.5353, 0.2488], ["O", 0.4273, 0.1659, 0.6899], ["La", 0.7282, 0.8903, 0.8802], ["La", 0.6615, 0.3212, 0.2884], ["O", 0.8025, 0.7233, 0.3464], ["O", 0.3709, 0.6558, 0.6125], ["O", 0.2452, 0.1458, 0.2102], ["O", 0.8098, 0.1194, 0.8913], ["O", 0.0809, 0.4435, 0.6141], ["La", 0.7207, 0.5583, 0.559], ["La", 0.709, 0.2659, 0.8881], ["O", 0.9597, 0.8538, 0.5936], ["O", 0.8349, 0.9771, 0.8], ["O", 0.4814, 0.8227, 0.4385], ["O", 0.8923, 0.2856, 0.2542], ["La", 0.6361, 0.7857, 0.7515], ["O", 0.4394, 0.3192, 0.2953], ["O", 0.5263, 0.9324, 0.7373], ["Sr", 0.6905, 0.0228, 0.2382], ["O", 0.2436, 0.2793, 0.8347], ["O", 0.4689, 0.285, 0.7845], ["Sr", 0.9453, 0.3239, 0.3484], ["O", 0.0876, 0.7007, 0.2481], ["La", 0.3089, 0.9053, 0.4597], ["Sr", 0.4893, 0.0979, 0.5655], ["La", 0.8951, 0.743, 0.6788], ["O", 0.2309, 0.2759, 0.6583], ["O", 0.7473, 0.8645, 0.6706], ["Sr", 0.3645, 0.8492, 0.8295], ["Sr", 0.5348, 0.8963, 0.6467], ["Sr", 0.4273, 0.3196, 0.4791], ["Sr", 0.4931, 0.4008, 0.6644], ["O", 0.3254, 0.9046, 0.6295], ["O", 0.091, 0.3182, 0.759], ["La", 0.3145, 0.5139, 0.8093], ["O", 0.8681, 0.9654, 0.2527], ["La", 0.0064, 0.2016, 0.8403], ["La", 0.5896, 0.1769, 0.7568], ["Sr", 0.9817, 0.4819, 0.769], ["La", 0.5668, 0.5569, 0.3287], ["O", 0.2538, 0.9951, 0.7915], ["Sr", 0.7463, 0.6899, 0.4379], ["Sr", 0.2719, 0.6258, 0.2787], ["O", 0.2157, 0.103, 0.446], ["O", 0.742, 0.0618, 0.3325], ["Sr", 0.6434, 0.5023, 0.8199], ["Sr", 0.0855, 0.2035, 0.2542], ["O", 0.24, 0.65, 0.769], ["La", 0.0685, 0.2043, 0.4462], ["O", 0.0883, 0.9595, 0.7046], ["Sr", 0.2357, 0.5023, 0.6872], ["O", 0.086, 0.2014, 0.3527], ["Sr", 0.2826, 0.1211, 0.3555], ["O", 0.4512, 0.6755, 0.3399], ["O", 0.599, 0.9464, 0.554], ["O", 0.1413, 0.559, 0.3657], ["La", 0.029, 0.9165, 0.5066], ["La", 0.1733, 0.6914, 0.5927], ["O", 0.5472, 0.338, 0.8925], ["O", 0.0893, 0.9231, 0.3069], ["La", 0.3517, 0.1567, 0.8638], ["Sr", 0.8865, 0.7626, 0.2403], ["La", 0.9781, 0.525, 0.4776], ["Sr", 0.1983, 0.3446, 0.5741], ["O", 0.5281, 0.0888, 0.8465], ["O", 0.4837, 0.3538, 0.5679], ["O", 0.5246, 0.7352, 0.8352], ["O", 0.7113, 0.7517, 0.5247], ["O", 0.1643, 0.8256, 0.877], ["O", 0.7936, 0.7069, 0.8764], ["O", 0.2392, 0.9583, 0.5373], ["Sr", 0.2064, 0.0472, 0.6251], ["La", 0.5034, 0.9291, 0.3501], ["O", 0.7689, 0.3753, 0.8154], ["La", 0.2562, 0.1819, 0.7427], ["O", 0.22, 0.6722, 0.4994], ["O", 0.2605, 0.4101, 0.4824], ["O", 0.8805, 0.9646, 0.4349], ["O", 0.4499, 0.546, 0.7375], ["O", 0.0471, 0.6383, 0.6779], ["O", 0.7367, 0.5155, 0.6425], ["O", 0.5527, 0.1589, 0.2208], ["La", 0.442, 0.3912, 0.2147], ["O", 0.019, 0.1169, 0.5346], ["H", 0.2105, 0.1189, 0.1767], ["H", 0.5577, 0.1697, 0.185], ["H", 0.9165, 0.3432, 0.2247], ["H", 0.0594, 0.6339, 0.2211], ["H", 0.81, 0.6807, 0.9088], ["H", 0.0855, 0.5027, 0.8851], ["H", 0.1307, 0.7824, 0.909], ["H", 0.0461, 0.991, 0.9134]]}, "structure_after_r2scan": {"lattice_angstrom": [[11.0, 0.0, 0.0], [-5.5, 9.526, 0.0], [0.0, 0.0, 26.813]], "sites_fractional": [["Mo", 0.1384, 0.635, 0.0495], ["S", 0.8073, 0.3029, 0.9929], ["S", 0.805, 0.3022, 0.1079], ["Mo", 0.3052, 0.9676, 0.049], ["S", 0.9712, 0.6346, 0.9909], ["S", 0.9713, 0.6353, 0.1077], ["Mo", 0.1379, 0.1351, 0.0494], ["S", 0.8046, 0.8033, 0.9921], ["S", 0.8055, 0.8017, 0.1081], ["Mo", 0.3058, 0.4703, 0.0485], ["S", 0.972, 0.1358, 0.9912], ["S", 0.9735, 0.1362, 0.109], ["Mo", 0.4719, 0.802, 0.0505], ["S", 0.138, 0.4686, 0.9908], ["S", 0.1404, 0.4698, 0.1079], ["Mo", 0.473, 0.3037, 0.0478], ["S", 0.1388, 0.969, 0.9913], ["S", 0.1374, 0.9658, 0.1065], ["Mo", 0.6378, 0.6348, 0.0498], ["S", 0.3047, 0.3022, 0.9898], ["S", 0.3057, 0.3043, 0.1055], ["Mo", 0.8064, 0.9709, 0.0504], ["S", 0.4732, 0.6375, 0.9907], ["S", 0.4712, 0.634, 0.1082], ["Mo", 0.6378, 0.1348, 0.0493], ["S", 0.3065, 0.801, 0.9913], ["S", 0.3043, 0.8019, 0.1083], ["Mo", 0.804, 0.4694, 0.0496], ["S", 0.4719, 0.1354, 0.99], ["S", 0.4701, 0.1362, 0.106], ["Mo", 0.9713, 0.8014, 0.0491], ["S", 0.6381, 0.4689, 0.9894], ["S", 0.6379, 0.4683, 0.1073], ["Mo", 0.9738, 0.3019, 0.0501], ["S", 0.6381, 0.9673, 0.9918], ["S", 0.6388, 0.9702, 0.1086], ["O", 0.8242, 0.2881, 0.7182], ["Sr", 0.2538, 0.8506, 0.7213], ["La", 0.0497, 0.7238, 0.3563], ["La", 0.8132, 0.974, 0.5888], ["Sr", 0.9122, 0.1327, 0.7119], ["Sr", 0.6819, 0.2854, 0.4263], ["O", 0.4566, 0.8979, 0.2691], ["O", 0.9096, 0.2994, 0.4426], ["O", 0.0085, 0.7361, 0.4433], ["La", 0.8931, 0.9728, 0.3434], ["O", 0.3232, 0.4579, 0.2417], ["O", 0.722, 0.4775, 0.4815], ["O", 0.0313, 0.0153, 0.8834], ["La", 0.8482, 0.3808, 0.6372], ["Sr", 0.6968, 0.9816, 0.4758], ["O", 0.0111, 0.4264, 0.8613], ["O", 0.5384, 0.0992, 0.4835], ["O", 0.9369, 0.5613, 0.5596], ["O", 0.8175, 0.4552, 0.355], ["Sr", 0.3046, 0.9918, 0.2542], ["Sr", 0.0115, 0.8673, 0.8079], ["O", 0.7435, 0.136, 0.6194], ["La", 0.329, 0.5877, 0.413], ["O", 0.4987, 0.4989, 0.4068], ["O", 0.2799, 0.8885, 0.3786], ["O", 0.7977, 0.7039, 0.7609], ["O", 0.5308, 0.1654, 0.3562], ["Sr", 0.453, 0.6622, 0.5336], ["O", 0.6694, 0.5225, 0.2488], ["O", 0.4387, 0.2007, 0.6887], ["La", 0.7484, 0.889, 0.8803], ["La", 0.6626, 0.3168, 0.2956], ["O", 0.79, 0.7253, 0.3396], ["O", 0.354, 0.634, 0.6164], ["O", 0.2375, 0.137, 0.2031], ["O", 0.8129, 0.1136, 0.8987], ["O", 0.0622, 0.4312, 0.6166], ["La", 0.7361, 0.5875, 0.5582], ["La", 0.7316, 0.2779, 0.8811], ["O", 0.9507, 0.8526, 0.5968], ["O", 0.8495, 0.9874, 0.8026], ["O", 0.4836, 0.8138, 0.438], ["O", 0.9173, 0.2991, 0.2545], ["La", 0.6437, 0.7989, 0.7534], ["O", 0.4193, 0.2817, 0.2887], ["O", 0.5219, 0.9382, 0.742], ["Sr", 0.7093, 0.0432, 0.2406], ["O", 0.2548, 0.3214, 0.8625], ["O", 0.4501, 0.3075, 0.7921], ["Sr", 0.9559, 0.3362, 0.3489], ["O", 0.1022, 0.7263, 0.2481], ["La", 0.3194, 0.9053, 0.4664], ["Sr", 0.5182, 0.0769, 0.5731], ["La", 0.8934, 0.7412, 0.6795], ["O", 0.2141, 0.2687, 0.6578], ["O", 0.7584, 0.8842, 0.6745], ["Sr", 0.3873, 0.8676, 0.8291], ["Sr", 0.5213, 0.8643, 0.6512], ["Sr", 0.4358, 0.3372, 0.4812], ["Sr", 0.4849, 0.4345, 0.6576], ["O", 0.3288, 0.9013, 0.6361], ["O", 0.112, 0.3145, 0.7655], ["La", 0.325, 0.5157, 0.8077], ["O", 0.8805, 0.9775, 0.2512], ["La", 0.024, 0.2129, 0.8486], ["La", 0.5854, 0.1896, 0.7537], ["Sr", 0.9756, 0.4872, 0.7695], ["La", 0.5523, 0.5494, 0.324], ["O", 0.2739, 0.0129, 0.791], ["Sr", 0.7484, 0.6799, 0.4321], ["Sr", 0.2869, 0.6432, 0.2739], ["O", 0.2222, 0.1056, 0.4546], ["O", 0.7483, 0.0799, 0.331], ["Sr", 0.6481, 0.5194, 0.823], ["Sr", 0.1153, 0.2122, 0.2624], ["O", 0.2329, 0.6499, 0.7798], ["La", 0.0696, 0.2096, 0.4486], ["O", 0.0911, 0.954, 0.7087], ["Sr", 0.2137, 0.4955, 0.6884], ["O", 0.0936, 0.2103, 0.3572], ["Sr", 0.285, 0.123, 0.365], ["O", 0.4562, 0.6841, 0.3368], ["O", 0.5816, 0.9033, 0.559], ["O", 0.1504, 0.5728, 0.3579], ["La", 0.0282, 0.9182, 0.5057], ["La", 0.1731, 0.6935, 0.593], ["O", 0.5714, 0.3477, 0.9016], ["O", 0.0943, 0.9399, 0.3121], ["La", 0.3615, 0.173, 0.8638], ["Sr", 0.8864, 0.7649, 0.25], ["La", 0.9811, 0.5273, 0.4804], ["Sr", 0.1925, 0.3494, 0.5737], ["O", 0.5433, 0.1091, 0.843], ["O", 0.4805, 0.4412, 0.5642], ["O", 0.5406, 0.7358, 0.8373], ["O", 0.7376, 0.7801, 0.5176], ["O", 0.2037, 0.8805, 0.8815], ["O", 0.8265, 0.714, 0.8757], ["O", 0.232, 0.9389, 0.5429], ["Sr", 0.2038, 0.0381, 0.6245], ["La", 0.5097, 0.933, 0.3526], ["O", 0.7523, 0.3832, 0.8074], ["La", 0.2595, 0.1878, 0.7376], ["O", 0.2215, 0.6674, 0.5037], ["O", 0.2623, 0.417, 0.4809], ["O", 0.8894, 0.9634, 0.4319], ["O", 0.4506, 0.5677, 0.7334], ["O", 0.043, 0.6345, 0.6848], ["O", 0.7286, 0.5201, 0.6421], ["O", 0.5657, 0.1867, 0.2172], ["La", 0.4547, 0.3763, 0.2111], ["O", 0.0089, 0.1158, 0.5357], ["H", 0.1737, 0.0938, 0.1757], ["H", 0.5763, 0.1769, 0.182], ["H", 0.9453, 0.3633, 0.2267], ["H", 0.0722, 0.6608, 0.2205], ["H", 0.8728, 0.6967, 0.9029], ["H", 0.0649, 0.5077, 0.8819], ["H", 0.176, 0.8272, 0.912], ["H", 0.07, 0.9644, 0.9002]]}, "definitions": "The barrier for holes is the channel's valence edge less the insulator's, and that for electrons is the insulator's conduction edge less the channel's. By our own rule, the glass's valence edge passes over one filled level for every 20 anions, which in oxides usually puts it 0.2 to 0.7 eV under the highest, and with nitrogen can put it further. Its conduction edge passes over up to as many empty levels that are spread over fewer than ten atoms.", "notes_on_the_results": {"why_null": "Most of this design's stacks have no gap, so charge can cross their interfaces and pin the line-up. The mean barriers are left null, as are those of each stack with no gap."}, "run_times": ["r²SCAN and HSE06 on the channel in our DFT code, 2 runs (3 to 12 atoms): 8 to 30 s each on 16 vCPUs (AMD EPYC, Intel Xeon).", "melt, quench and vibrations of the glass with PET-MAD, 6 runs (99 atoms): 923 to 1,396 s each on 4 vCPUs (AMD EPYC, Intel Xeon).", "r²SCAN relaxation of the glass in our DFT code, 6 runs (99 atoms): 155 to 805 s each on 16 vCPUs (AMD EPYC, Intel Xeon).", "levels of the glass in our DFT code, once with HSE06 and twice with dielectric-dependent PBE0, 6 runs (99 atoms): 366 to 593 s each on 16 vCPUs (AMD EPYC).", "melt and quench of the film with PET-MAD, 16 runs (120 atoms): 720 to 1,402 s each on 4 vCPUs (AMD EPYC, Intel Xeon).", "relaxation of the sheet on the film with PET-MAD and D3, 16 runs (156 atoms): 242 to 757 s each on 4 vCPUs (AMD EPYC, Intel Xeon).", "r²SCAN+rVV10 relaxation of the stack in our DFT code, 16 runs (156 atoms): 91 to 302 s each on 16 vCPUs (AMD EPYC)."]}